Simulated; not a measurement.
{"property": "XPS core-level shifts at a defect", "host": "tetragonal SrTiO₃", "formula": "SrTiO3", "space_group": "I4/mcm", "defect": "a vacancy of O next to an interstitial H", "symbol": "v_O–H_i(+1)", "charge": 1, "series": ["Core-level shifts of the host's atoms around an interstitial guest next to a vacancy of O in tetragonal SrTiO₃"], "method": "Every value is calculated by DFT, and not measured, in the plane-wave PAW program VASP 6.6.1. The cell has 130 sites, on a lattice from r²SCAN in our DFT code, with one mean-value k-point, a cutoff of 410 eV and the PAW files H, O, Sr_sv and Ti_sv. The start is the lowest state of this charge in an earlier search of many sites, shapes and spins, in r²SCAN and HSE06. Its relaxation is in the meta-GGA r²SCAN, as a closed shell. That state's bonds, charges and core levels are used to choose at most three atoms, within 5.5 Å of the defect. On that structure, r²SCAN, the screened hybrid HSE06 and the GGA PBEsol give each one's binding energy as the difference of two total energies (ΔSCF), without and with a whole core hole. Its electron leaves the cell, the valence electrons relax, and the atoms and the other core electrons are held. The hole has no spin, and there is no spin–orbit coupling. Such an energy holds a constant of the PAW file, so only its shift is given, from a reference in the same supercell. Our own code aligns each cell with the perfect one by its far atoms' core levels, and takes out the potential of a charged defect's images, as Kumagai and Oba's point charges (Phys. Rev. B 89, 195205) in the crystal's calculated static permittivity. Bader charges are from critic2, with the smooth valence density summed in the whole density's basins, so they can differ from all-electron ones. The warm-ups start from neutral atoms' density, which in a charged cell draws a harmless warning from VASP's mixer (BRMIX).", "definitions": "A positive shift is to a higher binding energy. It's that between two peaks of one sample, with one Fermi level, in the limit of few defects. A defect that moves the Fermi level also moves all the peaks together, which isn't counted. A charged defect's own potential is counted, with no screening by free carriers or by a nearby defect of the other sign. The initial-state part is from the Kohn–Sham core level in the ground state, and the screening part is the rest, which is negative where the electrons screen the hole better than at the reference. The final state is the one that an SCF with a closed shell reached, and there are no satellites, widths or intensities. Few atoms lie beside a dilute defect, so a shift doesn't show that its peak could be seen. A small v is a vacancy.", "lab_check": "This method missed its lab check, whose mark was a mean miss of 25%. On 36 shifts of a host's atom with one or two known bonds changed, r²SCAN's mean miss was 0.63 eV, or 56% of the measured shifts' mean size (59% in HSE06 and 52% in PBEsol). Of the 34 that were measured at 0.3 eV or more, it gave 33 the right sign and 1 almost no shift, but it gave the smaller shift of Si–H in silicon the wrong sign. All are lines of O, C, Si, Ge or As, so no metal's line was checked, and none was measured at a lone defect in a bulk crystal. They are of the same bond at a surface, at an interface or in a film, where its strain, screening and charge differ. Our shift was too large in 13 of the 14 where our defect was charged (mostly O–H), and too small in 15 of the 22 where it was neutral. On 6 shifts between two forms of a guest, mostly in heavily doped or implanted samples, r²SCAN's mean miss was 2.55 eV (89%), with every sign right. Most of that miss is from two shifts in SiO₂ between forms of opposite charge, which it made about 2.5 times too large.", "known_error": "In our tests in r²SCAN, a cell about twice as large moved 35 shifts at 16 charged defects by a mean 0.02 eV (1.5% of their mean size) and at most 0.08, and 12 shifts at 6 neutral ones by a mean 0.04 eV (6%) and at most 0.15, at a deep defect in silicon. A cutoff of 600 eV with harder PAW files for the light elements moved 20 shifts by a mean 0.01 eV (0.7%). Like atoms' core levels in the perfect cells differ by up to 0.04 eV, and mostly by under 0.01, so a shift of under 0.1 eV means little. Searching 61 defects again, with three times the random moves, found a lower state at 7 of their 183 stable charges (4%).", "notes": ["The H fills the vacancy, so this is simply H on that site.", "H has no core level."], "lines": [{"line": "Ti 2p", "atom": "Ti3", "which": "the Ti whose bonds the defect changes most, or one of several such, which is on or near a site of its own, 2.0 Å from the nearest part of the defect", "neighbours_in_r²SCAN": "5 O at 1.85 to 1.97 Å and 1 H at 2.04 Å", "Bader_charge_in_r²SCAN_e": 2.23, "against": "the line of Ti in the perfect crystal", "shift_eV": {"r²SCAN": -0.19, "HSE06": -0.24, "PBEsol": -0.19}, "agreement_between_methods": "The three methods agree on the sign. They span 0.05 eV, or 24% of their mean size.", "parts_in_r²SCAN_eV": {"initial_state": -0.21, "screening": 0.02}, "alignment_and_images_included_in_r²SCAN_eV": -0.02, "reference_sites_in_r²SCAN": [{"neighbours": "6 O at 1.96 Å", "Bader_charge_e": 2.29}]}, {"line": "O 1s", "atom": "O18", "which": "of the O at and around the defect, the one with the largest initial-state shift, which is on or near a site of its own, 3.9 Å from the nearest part of the defect", "neighbours_in_r²SCAN": "2 Ti at 1.85 to 2.02 Å and 4 Sr at 2.71 to 2.85 Å", "Bader_charge_in_r²SCAN_e": -1.28, "against": "the line of O on the same kind of site in the perfect crystal", "shift_eV": {"r²SCAN": 0.34, "HSE06": 0.35, "PBEsol": 0.31}, "shift_from_the_mean_line_of_all_its_sites_eV": {"r²SCAN": 0.34, "HSE06": 0.34, "PBEsol": 0.3}, "agreement_between_methods": "The three methods agree on the sign. They span 0.04 eV, or 12% of their mean size.", "parts_in_r²SCAN_eV": {"initial_state": 0.33, "screening": 0.01}, "alignment_and_images_included_in_r²SCAN_eV": -0.02, "reference_sites_in_r²SCAN": [{"is_this_atom's": true, "share": 0.67, "neighbours": "2 Ti at 1.96 Å and 4 Sr at 2.67 to 2.85 Å", "Bader_charge_e": -1.31, "shift_from_the_mean_eV": 0.0}, {"share": 0.33, "neighbours": "2 Ti at 1.96 Å and 4 Sr at 2.76 Å", "Bader_charge_e": -1.31, "shift_from_the_mean_eV": 0.01}]}], "structure_in_r²SCAN": {"shape": "One H lies on a 6-fold site of O, with 2 Ti at 2.03 to 2.04 Å. The empty site of O is of kind 1 of 2, which has 2 Ti at 1.96 Å and 4 Sr at 2.67 to 2.85 Å in the perfect crystal.", "largest_force_eV_per_Å": 0.03, "triplet_above_the_closed_shell_at_this_structure_and_k_point_eV": 2.57, "nearest_and_most_shifted_atoms": {"columns": "atom, x, y and z (Å from the defect's middle), Bader charge (e), and initial-state shift (eV; O 1s, Sr 3d and Ti 2p) from its own site in the perfect crystal, or for one of the defect's own atoms from its reference", "rows": ["H1 -0.028 0.027 0.016 -0.65 –", "Ti2 -1.504 -1.373 -0.003 +2.23 -0.20", "Ti3 1.375 1.506 -0.002 +2.23 -0.21", "O4 -0.033 -2.650 -0.002 -1.31 +0.07", "O5 2.653 0.036 -0.045 -1.31 +0.07", "O6 1.210 1.349 -1.955 -1.31 +0.05", "O7 -1.323 -1.244 -1.957 -1.31 +0.05", "O8 -1.412 -1.271 1.908 -1.31 +0.05", "O9 1.304 1.382 1.911 -1.31 +0.05", "O10 -0.131 2.708 0.001 -1.31 +0.06", "O11 -2.716 0.125 -0.044 -1.31 +0.06", "Sr12 1.345 -1.337 -1.975 +1.62 -0.05", "Sr13 1.332 -1.332 1.978 +1.62 -0.01", "Sr14 -1.456 1.456 1.982 +1.63 -0.05", "Sr15 -1.461 1.467 -1.977 +1.62 -0.08", "O16 2.703 -2.703 -0.059 -1.29 -0.01", "O17 2.660 2.832 -0.070 -1.28 +0.32", "O18 -2.828 -2.666 -0.070 -1.28 +0.33", "Sr19 4.092 1.435 1.965 +1.63 +0.08", "O20 -2.775 -2.728 -3.842 -1.29 +0.12", "O21 2.724 2.781 3.886 -1.29 +0.13"]}, "primitive_cell_Å": ["-5.5178 0.0000 0.0000", "0.0000 -5.5178 0.0000", "2.7589 2.7589 3.9129"], "supercell_matrix": [[-2, 1, 0], [-1, -1, 1], [2, 1, 3]], "nearest_image_Å": 12.3}, "run_times": ["r²SCAN relaxation in VASP, with core levels and a triplet's single point (130 atoms): 1,286 s on 16 vCPUs (AMD EPYC).", "r²SCAN relaxation of the perfect cell in VASP, with core levels and Bader charges (130 atoms): 259 s on 16 vCPUs (AMD EPYC).", "r²SCAN single point in VASP, and its Bader charges in critic2, 2 runs (130 atoms): 207 to 336 s each on 16 vCPUs (AMD EPYC, Intel Xeon).", "r²SCAN single points without a core hole and with each, in VASP, from a semilocal warm-up, 3 runs (130 atoms): 551 to 1,080 s each on 16 vCPUs (AMD EPYC, Intel Xeon).", "HSE06 single point without a core hole, in VASP, from a semilocal warm-up, 2 runs (130 atoms): 1,361 to 1,575 s each on 16 vCPUs (AMD EPYC, Intel Xeon).", "HSE06 single point with a core hole, in VASP, from a semilocal warm-up, 5 runs (130 atoms): 908 to 2,246 s each on 16 vCPUs (AMD EPYC, Intel Xeon).", "PBEsol single points without a core hole and with each, in VASP, from a semilocal warm-up, 3 runs (130 atoms): 331 to 535 s each on 16 vCPUs (AMD EPYC).", "PBEsol single point without a core hole, in VASP, from a semilocal warm-up (130 atoms): 203 s on 16 vCPUs (AMD EPYC)."]}